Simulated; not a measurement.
{"formula": "Ba2PoO", "space_group": "P4/nmm", "property": "relaxed structure and formation energy", "method": {"name": "r²SCAN+rVV10", "program": "our DFT code", "known_error": "On compounds with a large volume per atom in our tests, it missed measured formation enthalpies by 0.06 eV per atom and volumes by 1.7% on average."}, "notes": ["A learned potential took the relaxation's first steps, and DFT finished it. No distortion of lower symmetry was looked for, except any that an order of spins or orbitals brings, so the crystal may be unstable against one.", "The values with spin–orbit coupling rest on a further run, with no atom moved. All the others leave it out. In our tests on six compounds, our DFT code and VASP differed by 0.01 eV per atom on average in the coupling's effect on the formation energy.", "The hull is built from a list of measured and predicted phases of these elements, in the same method. Most of those were relaxed by a learned potential and then loosely by DFT, which in a few left the potential's cell as it was.", "Without spin–orbit coupling, which lowers free atoms of Tl, Pb, Bi and Po, the cohesive energy is too high.", "The density takes Po's mass number as 209.", "A label such as Ba1 counts that element's sites, in the structure's order.", "The formation energy is relative to bcc Ba, simple cubic Po and O₂ molecules.", "Our list of phases has no other structure of this formula, so none was compared.", "Nearly all the compounds of Po from which the hull is built are copies of like elements' compounds, so a missing competing phase is likelier than usual.", "Polonium has no stable isotope, so this crystal is radioactive.", "Without spin–orbit coupling, the gap in r²SCAN+rVV10 of a compound of Pb, Bi or Po can be far wider than the real one, as it is in PbTe and Bi₂Te₃.", "With spin–orbit coupling a gap in r²SCAN+rVV10 is usually too narrow, so it needn't be nearer the real one than the gap without."], "values": {"formation_energy_eV_per_atom": -2.405, "energy_above_hull_meV_per_atom": 0, "cohesive_energy_eV_per_atom": 4.84, "band_gap_eV": 1.97, "gap_is_direct": true, "least_direct_gap_eV": 1.97, "density_g_per_cm3": 6.34, "volume_Å3_per_atom": 32.71, "magnetic_order": "none", "formation_energy_with_spin_orbit_eV_per_atom": -2.354, "band_gap_with_spin_orbit_eV": 1.4, "least_direct_gap_with_spin_orbit_eV": 1.4, "dimensions_of_bonding": 3, "is_polar": false, "nearest_neighbours_Å": {"Ba–O": 2.44, "Ba–Po": 3.61}, "neighbours": {"Ba1": "4 O at 2.69 Å, 4 Ba at 3.60 Å and 4 Po at 3.94 Å", "Ba2": "1 O at 2.44 Å and 5 Po (4 at 3.61 and 1 at 3.75 Å)", "Po": "9 Ba (4 at 3.61, 1 at 3.75 and 4 at 3.94 Å)", "O": "5 Ba (1 at 2.44 and 4 at 2.69 Å) [OBa₅ square pyramid]"}, "lowest_mixture_of_other_formulas": [{"formula": "BaO", "space_group": "Fm-3m", "share_of_atoms": 0.5, "formation_energy_eV_per_atom": -2.831, "structure_is_from": "the Materials Project"}, {"formula": "BaPo", "space_group": "Fm-3m", "share_of_atoms": 0.5, "formation_energy_eV_per_atom": -1.865, "structure_is_by_analogy": true}], "energy_above_that_mixture_meV_per_atom": -57}, "structure": {"origin_choice": 2, "cell": {"a": 5.092, "c": 10.093}, "sites": [["Ba", "2a", 0.75, 0.25, 0], ["Ba", "2c", 0.25, 0.25, 0.3296], ["Po", "2c", 0.25, 0.25, 0.7015], ["O", "2c", 0.25, 0.25, 0.0875]], "relaxed_in": "r²SCAN+rVV10", "before_relaxation": {"source": "a guess, made by putting other elements into another crystal's structure, with its cell estimated from like compounds, by learned potentials and a fit to DFT's volumes", "space_group": "P4/nmm", "origin_choice": 2, "cell": {"a": 5.104, "c": 10.158}, "sites": [["Ba", "2a", 0.75, 0.25, 0], ["Ba", "2c", 0.25, 0.25, 0.3289], ["Po", "2c", 0.25, 0.25, 0.7051], ["O", "2c", 0.25, 0.25, 0.0853]]}}, "notes_on_the_results": {"notes": ["Through its 4 O, Ba1 shares edges with 4 Ba, and corners with 8 Ba (Ba–O–Ba 109 to 142°). Through its 1 O, Ba2 shares corners with 4 Ba (Ba–O–Ba 109°). That count leaves out Po.", "The relaxed crystal is itself among the listed phases, one built by analogy with a form of Ba₂OTe.", "No moments survive from a start with parallel spins.", "The band gap is direct, at Γ."]}, "run_times": {"relaxation_and_ground_state": ["The learned potential PET-MAD, first guess at the structure, which DFT may not use (8 atoms): 9 s on 4 vCPUs (AMD EPYC).", "Our DFT code, r²SCAN+rVV10 single point, 3 runs (8 atoms): from 14 s (32 k-points) to 25 s (75 k-points, spin-polarised) on 4 vCPUs, summing to 60 s.", "Our DFT code, r²SCAN+rVV10 relaxation (8 atoms, 75 k-points, 6 steps): 79 s on 4 vCPUs (Intel Xeon).", "Our DFT code, r²SCAN+rVV10 single point with band energies, 2 runs (8 atoms, 75 k-points): 13 s (bands at 3 k-points) and 17 s (bands at 43 k-points) on 4 vCPUs (AMD EPYC).", "Our DFT code, r²SCAN+rVV10+SOC single point with band energies, 2 runs (8 atoms, 32 k-points): 34 s (bands at 9 k-points) and 94 s (with a search for the band edges over many further k-points) on 16 vCPUs (Intel Xeon).", "Together these used 46 vCPU-minutes."]}}